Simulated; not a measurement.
{"formula": "EuMg3SiN4", "space_group": "I4_1/a", "property": "band gap", "method": {"name": "HSE06, without phonons or spin–orbit coupling", "program": "our DFT code", "known_error": "In our tests on three rock-salt chalcogenides of divalent europium, HSE06's gap was 1 to 1.5 eV narrower than the measured one, and we have no test on its other compounds."}, "notes": ["The least direct gap is taken within one spin.", "With divalent europium this gap depends on the code: VASP's is usually about 0.3 eV narrower than our DFT code's.", "HSE06 with spin–orbit coupling isn't set up here for magnets.", "Coordinates of k are in the reciprocal axes of the conventional cell.", "The remaining notes are on the crystal's structure and ground state.", "r²SCAN can make the volume of a compound of divalent Eu 5% too small.", "r²SCAN puts europium's filled 4f states too high, so the real gap may be much wider than r²SCAN's.", "r²SCAN can choose the wrong magnetic order, or give one to a crystal that really has none."], "values": {"band_gap_eV": 2.13, "gap_type": "indirect", "valence_top_at": "zone-boundary point k = (0, 0, 1)", "conduction_bottom_at": "Γ", "least_direct_gap_eV": 2.19, "least_direct_gap_at": "Γ", "band_gap_with_spin_orbit_eV": null}, "structure": {"origin_choice": 2, "cell": {"a": 11.492, "c": 13.536}, "sites": [["Eu", "16f", 0.2291, 0.0126, 0.4116], ["Mg", "16f", -0.003, 0.1146, 0.3209], ["Mg", "16f", 0.0185, 0.089, 0.0603], ["Mg", "16f", 0.0277, 0.0949, 0.5616], ["Si", "16f", 0.0382, 0.0711, 0.8045], ["N", "16f", 0.0399, 0.4006, 0.9151], ["N", "16f", 0.053, 0.4257, 0.6994], ["N", "16f", 0.0828, 0.4238, 0.1853], ["N", "16f", 0.0954, 0.4163, 0.4511]], "relaxed_in": "r²SCAN", "starting_structure": "a measured one from the Crystallography Open Database"}, "ground_state": {"method": "r²SCAN", "program": "our DFT code", "energy_above_hull_meV_per_atom": 0, "band_gap_eV": 0.49, "magnetic_order": "ferromagnetic"}, "notes_on_the_results": {"notes": ["Both edges belong to the majority spin."]}, "run_times": {"this_property": ["Our DFT code, HSE06 single point with band energies (72 atoms, 4 k-points, bands at 2 k-points, spin-polarised): 64 s on 32 vCPUs (AMD EPYC)."]}}